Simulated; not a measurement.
{"formula": "Sr2ZnSnO5", "space_group": "Cmc2_1", "property": "electronic permittivity and Born charges", "method": {"name": "HSE06 perturbation theory, with the ions held, on the structure from r²SCAN", "program": "dft", "known_error": "In our tests of HSE06 on 19 crystals without moments, the electronic permittivity was typically 2% from the measured one, and at worst 35% too low."}, "notes": ["The indices and the reflectance, at normal incidence, hold well below the gap and above the vibrations, and the polarisability is by Clausius and Mossotti's relation. A single permittivity is a mean over directions, and the single index and the reflectance follow from the mean electronic permittivity. The principal indices are listed lowest first, and the birefringence is their spread.", "Tensors have x along a and y in the plane of a and b, and a Born tensor is that of the atom at its site's listed position, with a row for each direction of the field. An element's sites are numbered in the structure's order.", "The structure's stability wasn't tested in HSE06.", "The values leave out spin–orbit coupling.", "The remaining notes are on the crystal's structure and ground state.", "The gap of an oxide of Zn, Cd, In or tetravalent Sn in r²SCAN is often half the real one."], "values": {"electronic_permittivity": 3.68, "refractive_index": 1.92, "principal_refractive_indices": [1.857, 1.937, 1.958], "birefringence": 0.101, "reflectance_below_the_gap": 0.099, "electronic_polarisability_Å3_per_formula_unit": 13.9, "electronic_permittivity_tensor": [[3.83, 0, 0], [0, 3.75, 0], [0, 0, 3.45]], "born_charges_e": [{"site": "Sr1", "mean": 2.54, "tensor": [[2.35, 0, 0], [0, 2.65, 0.27], [0, 0.37, 2.63]]}, {"site": "Sr2", "mean": 2.49, "tensor": [[2.45, 0, 0], [0, 2.49, -0.12], [0, -0.02, 2.52]]}, {"site": "Zn", "mean": 2.01, "tensor": [[2.05, 0, 0], [0, 2.17, 0.2], [0, 0.21, 1.8]]}, {"site": "Sn", "mean": 3.85, "tensor": [[4.77, 0, 0], [0, 3.85, 0.07], [0, -0.09, 2.92]]}, {"site": "O1", "mean": -2.07, "tensor": [[-2.22, 0, 0], [0, -2.33, -0.03], [0, 0.09, -1.66]]}, {"site": "O2", "mean": -2.23, "tensor": [[-2.72, 0, 0], [0, -1.8, 0.14], [0, 0.02, -2.19]]}, {"site": "O3", "mean": -2.19, "tensor": [[-2.52, 0, 0], [0, -2.1, -0.01], [0, -0.03, -1.95]]}, {"site": "O4", "mean": -2.21, "tensor": [[-1.97, 0, 0], [0, -2.62, 0], [0, -0.1, -2.03]]}, {"site": "O5", "mean": -2.19, "tensor": [[-2.19, 0, 0], [0, -2.31, -0.09], [0, -0.11, -2.05]]}]}, "structure": {"cell": {"a": 3.305, "b": 14.142, "c": 10.568}, "sites": [["Sr", "4a", 0, 0.1007, 0], ["Sr", "4a", 0, 0.1309, 0.3769], ["Zn", "4a", 0, 0.4608, 0.2296], ["Sn", "4a", 0, 0.2143, 0.6637], ["O", "4a", 0, 0.067, 0.6385], ["O", "4a", 0, 0.28, 0.033], ["O", "4a", 0, 0.3055, 0.2901], ["O", "4a", 0, 0.357, 0.6814], ["O", "4a", 0, 0.4971, 0.8982]], "relaxed_in": "r²SCAN", "starting_structure": "a calculated one from the Alexandria database"}, "ground_state": {"method": "r²SCAN", "program": "dft", "energy_above_hull_meV_per_atom": 67, "magnetic_order": "none"}, "run_times": {"this_property": ["HSE06 single point (18 atoms, 20 k-points): 26 s on 16 vCPUs (Intel Xeon).", "HSE06 DFPT permittivity and Born charges with their ground state (18 atoms, 20 k-points, further k-points of its own for the field's response): 66 s on 16 vCPUs (AMD EPYC).", "Together these used 25 vCPU-minutes."]}}